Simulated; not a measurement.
{"formula": "Sc4RuGa12", "space_group": "Im-3m", "property": "relaxed structure and formation energy", "method": {"name": "r²SCAN", "program": "dft", "known_error": "On alloys and other crystals with few anions or none in our tests, it missed measured formation enthalpies by 0.05 eV per atom and volumes by 1.5% on average. Its competing phases and elements may have used any of our builds. Put on one zero, their energies agreed within 0.13 meV per atom in nine of ten, but about one magnetic run in fifty ended in another state."}, "notes": ["A learned potential took the relaxation's first steps, and DFT finished it. No distortion of lower symmetry was looked for, except any that an order of spins or orbitals brings, so the crystal may be unstable against one.", "The hull is built from a list of measured and predicted phases of these elements, in the same method. Most of those were relaxed by a learned potential and then loosely by DFT, which in a few left the potential's cell as it was.", "In our tests the cohesive energies of 22 transition metals missed by 0.4 eV per atom on average, and a compound carries its elements' errors in proportion.", "The states at the Fermi level are averaged over about 0.1 eV.", "A label such as Ga1 counts that element's sites, in the structure's order.", "The formation energy is relative to hcp Sc (ferromagnetic in r²SCAN, unlike the real metal; the moments lower that metal by about 40 meV per Sc atom), hcp Ru and α-Ga.", "Our list of phases has no other structure of this formula, so none was compared."], "values": {"formation_energy_eV_per_atom": -0.525, "energy_above_hull_meV_per_atom": 19, "cohesive_energy_eV_per_atom": 3.85, "band_gap_eV": 0.0, "states_at_fermi_level_per_eV_per_atom": 0.41, "unenhanced_sommerfeld_coefficient_mJ_per_K2_per_mol_of_atoms": 0.97, "density_g_per_cm3": 6.45, "volume_Å3_per_atom": 16.94, "magnetic_order": "none", "dimensions_of_bonding": 3, "is_polar": false, "nearest_neighbours_Å": {"Ru–Ga": 2.43, "Ga–Ga": 2.71, "Sc–Ga": 2.94}, "neighbours": {"Sc": "12 Ga (6 at 2.94 and 6 at 2.96 Å) [cuboctahedron]", "Ru": "6 Ga at 2.43 Å [octahedron]", "Ga1": "8 Ga (4 at 2.71 and 4 at 2.94 Å) and 4 Sc at 2.94 Å [cuboctahedron]", "Ga2": "1 Ru at 2.43 Å, 4 Ga at 2.71 Å and 4 Sc at 2.96 Å"}, "shortest_distances_of_other_pairs_Å": {"Sc–Ru": 3.6}, "lowest_mixture_of_other_formulas": [{"formula": "ScGa2", "space_group": "Imma", "share_of_atoms": 0.529, "formation_energy_eV_per_atom": -0.624, "structure_is_from": "the Materials Project"}, {"formula": "RuGa3", "space_group": "P4_2/mnm", "share_of_atoms": 0.235, "formation_energy_eV_per_atom": -0.398, "structure_is_from": "the Materials Project"}, {"formula": "ScGa3", "space_group": "Pm-3m", "share_of_atoms": 0.235, "formation_energy_eV_per_atom": -0.513, "structure_is_from": "the Materials Project"}], "energy_above_that_mixture_meV_per_atom": 19}, "structure": {"cell": {"a": 8.32}, "sites": [["Sc", "8c", 0.25, 0.25, 0.25], ["Ru", "2a", 0, 0, 0], ["Ga", "12d", 0.25, 0, 0.5], ["Ga", "12e", 0.2917, 0, 0]], "relaxed_in": "r²SCAN", "before_relaxation": {"source": "a guess, made by putting other elements into a known structure and scaling its cell", "space_group": "Im-3m", "cell": {"a": 8.376}, "sites": [["Sc", "8c", 0.25, 0.25, 0.25], ["Ru", "2a", 0, 0, 0], ["Ga", "12d", 0.25, 0, 0.5], ["Ga", "12e", 0.2835, 0, 0]]}}, "notes_on_the_results": {"notes": ["No lower state came from starting with parallel or opposed spins. The first, coarse run had moments, which died in the relaxation."]}, "run_times": {"relaxation_and_ground_state": ["The learned potential PET-MAD, first guess at the structure, which DFT may not use (17 atoms): 9 s on 4 vCPUs (AMD EPYC).", "r²SCAN single point, 7 runs (17 atoms): from 8 s (5×5×5 k-mesh, light settings) to 23 s (32 k-points, spin-polarised) on 4 vCPUs (Intel Xeon), summing to 1.9 min.", "r²SCAN single point, 2 runs (34 atoms, spin-polarised, light settings): 8 s (54 k-points) and 81 s (108 k-points) on 16 vCPUs.", "r²SCAN relaxation, 2 runs (17 atoms, 5×5×5 k-mesh, spin-polarised, 4 steps): 8 to 9 s each on 16 vCPUs (AMD EPYC).", "r²SCAN single point with band energies, 2 runs (17 atoms, 6×6×6 k-mesh, bands at 47 k-points): 9 s each on 16 vCPUs.", "Together these used 41 vCPU-minutes."]}}